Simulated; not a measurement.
{"material": "amorphous SiO₂/largely crystalline HfO₂ with an oxide layer of 75% Ga and 25% Nb", "family": "dipole layers between amorphous silica and largely crystalline hafnia", "design": {"dopant": "Nb", "codopant": "Ga", "share": 75}, "added_cations_1e14_per_cm2": {"Ga": 5.44, "Nb": 1.81}, "method": "Learned potentials made this structure. NEP89 quenched the two films, and PET-MAD relaxed them, and then, with every mass set to 25 u, melted the middle of the stack at 5000 K, held it at 3200 K for 4.5 ps, cooled it to 1400 K in 9 ps and then to 100 K, and relaxed it. r²SCAN at 500 eV (PAW, Γ point, dipole correction) then relaxed it for up to 12 steps, towards 0.12 eV/Å. Atoms tagged 0 stayed where the potentials put them, and those tagged 2 moved as one body. The undoped stacks' and crystalline oxides' values were calculated beforehand in the DFT code, with the same PAW files. A threshold shift is the vacuum step of a blank, which is the same stack with a layer of HfO₂, less this stack's.", "check_against_measurements": "This method missed its check: for six elements, differences between mean shifts were 0.32 V off, where 0.25 was allowed and predicting no change gives 0.44. That supports a large change's direction, and not its size. The other quantities are unchecked. No measured shift was compared for Ga. No measured shift was compared for Nb.", "limits": "There is no silicon channel, gate metal or fixed charge, and the layer was put at the interface by hand. The potentials have no explicit long-range electrostatics. PET-MAD's energies favour large dipoles more than r²SCAN's do, so it probably exaggerates differences between layers. The slab's free faces can set its gap. The melt's height is fixed by an assumed volume for each oxide, which the added thickness mostly repeats.", "note": "This is one small glass. Its step scatters from glass to glass by 0.6 to 1.2 V, depending on the layer, so only the mean of many is a prediction. A state's shares are as the DFT code divides it among the atoms, and another division would give other shares.", "zero_of_the_shifts": "The blank only adds HfO₂ to HfO₂, which should shift nothing, yet its vacuum step lies 0.26 ± 0.05 V from that of the stack with no layer, for an unknown cause. So the zero of these shifts is unsure by about that much, and those from the blank were mostly more negative than the measured ones.", "threshold_shift_of_all_cells_V": {"mean": 0.107, "standard_error": 0.062, "cells": 126, "mean_from_the_stack_with_no_layer": 0.369}, "r2SCAN": {"vacuum_step_hafnia_less_silica_eV": -2.165, "slab_gap_eV": 3.475, "highest_filled_state_shares": {"O": 0.95, "Si": 0.01, "Hf": 0.02, "Ga": 0.01, "Nb": 0.0}, "lowest_empty_state_shares": {"O": 0.36, "Si": 0.0, "Hf": 0.08, "Ga": 0.02, "Nb": 0.55}, "threshold_shift_V": 0.889, "largest_force_left_eV_per_angstrom": 0.112, "dopants": {"Ga": {"effective_coordination_number": 4.19, "oxygen_bond_angstrom": 1.892, "share_of_its_oxygens_on_Si": 0.27, "share_of_its_oxygens_on_Hf": 0.77}, "Nb": {"effective_coordination_number": 4.79, "oxygen_bond_angstrom": 1.934, "share_of_its_oxygens_on_Si": 0.18, "share_of_its_oxygens_on_Hf": 0.73}}, "Si_O_Si_bridges": 43, "oxygens_on_one_Si": 10, "O_O_bonds": 0}, "structure_from_the_learned_potentials": {"cell_angstrom": [10.5, 10.5, 29.0], "elements": "O O O O O O Si O Si Si Si O O O O O Si Si Si O O O O O O Si Si Si O O O Si O O O O Si O O O O Si O O O O Si Si O O Si Si O O Si O O O O O Si Si Si Si O O O Si O O O Si O O Hf O O Hf Hf Hf O O O Hf O O O O Hf O O O Hf O O Hf O O O O Hf O Hf O O Hf O O O O O O Hf Hf Hf O Hf Hf O O O Hf Hf O Hf O O O Hf O Hf O O O O O O O O Hf Hf O O Hf O Ga O Ga Ga Nb O O O O O Ga O O O O O O Ga Nb Ga O", "tags": "0100011001001011101011011001110111101000011011110111000011000001101010102222111211211221221221212221112212222111221111111222111212112121212222111111111111111111111111", "positions_angstrom": [[2.609, 7.785, 8.302], [7.72, 4.267, 11.564], [5.663, 5.964, 8.519], [4.306, 8.141, 6.354], [8.296, 1.01, 6.19], [7.927, 8.629, 14.907], [8.021, 0.201, 11.227], [8.242, 5.737, 7.514], [5.286, 4.387, 8.453], [8.759, 3.093, 11.22], [10.488, 8.053, 6.468], [6.395, 3.799, 7.443], [2.985, 2.903, 11.327], [2.153, 3.563, 5.734], [5.578, 3.798, 9.908], [1.243, 9.769, 9.457], [2.293, 4.36, 11.207], [8.825, 5.439, 6.028], [1.33, 8.189, 9.161], [3.838, 4.085, 7.791], [4.758, 1.131, 10.332], [1.551, 9.635, 18.036], [0.274, 1.742, 6.024], [6.87, 10.068, 10.249], [5.639, 9.776, 14.305], [6.728, 1.001, 6.521], [0.624, 3.317, 6.268], [10.481, 1.09, 15.156], [7.29, 7.062, 9.962], [9.545, 10.416, 10.72], [6.477, 1.127, 8.149], [5.711, 0.266, 9.32], [8.93, 1.42, 14.984], [6.677, 7.992, 12.518], [5.401, 3.072, 12.265], [6.797, 8.0, 7.538], [0.333, 3.275, 9.336], [1.538, 8.068, 5.95], [9.853, 0.628, 8.218], [2.889, 5.972, 6.279], [6.051, 10.086, 6.097], [3.252, 7.044, 11.206], [0.875, 1.811, 9.812], [4.785, 4.361, 5.374], [4.002, 1.044, 12.907], [1.138, 4.397, 10.12], [4.311, 2.021, 11.642], [0.12, 0.399, 9.605], [9.567, 6.902, 5.73], [9.263, 3.35, 9.685], [7.028, 9.123, 13.643], [6.152, 7.2, 11.191], [9.976, 4.324, 5.698], [4.895, 9.647, 8.418], [7.15, 6.618, 8.331], [6.222, 2.207, 5.537], [3.175, 7.102, 12.809], [1.79, 7.56, 10.598], [7.487, 4.775, 5.265], [0.604, 3.731, 7.822], [3.409, 4.463, 6.257], [5.507, 8.925, 7.1], [6.265, 3.812, 5.823], [6.122, 4.229, 11.391], [3.359, 5.472, 10.755], [0.049, 7.833, 8.12], [7.8, 1.786, 11.171], [2.859, 7.511, 6.718], [9.984, 2.964, 12.21], [9.984, 9.557, 6.119], [7.842, 10.215, 12.755], [9.77, 0.587, 6.611], [8.87, 3.648, 21.721], [1.877, 8.899, 21.728], [7.121, 10.312, 22.207], [3.621, 1.253, 23.735], [3.602, 7.509, 20.157], [1.891, 8.721, 16.091], [1.813, 8.428, 19.656], [5.372, 2.4, 23.309], [0.294, 1.932, 16.576], [6.803, 3.239, 15.64], [3.626, 8.944, 23.686], [8.779, 8.48, 19.622], [2.029, 4.394, 14.874], [1.874, 6.177, 21.919], [7.123, 6.503, 23.731], [0.066, 4.791, 20.024], [7.122, 5.062, 22.205], [1.873, 3.649, 21.724], [2.066, 1.7, 18.156], [5.376, 3.646, 21.722], [3.622, 10.312, 22.21], [7.252, 4.794, 20.122], [8.872, 8.897, 21.725], [2.125, 3.096, 16.26], [0.124, 6.503, 23.733], [5.371, 0.925, 21.921], [7.123, 1.254, 23.731], [8.754, 1.807, 18.026], [7.145, 0.657, 18.525], [0.141, 2.212, 19.768], [8.872, 2.4, 23.306], [3.624, 3.695, 23.68], [3.604, 4.741, 19.864], [1.875, 7.648, 23.311], [1.873, 0.927, 21.92], [0.122, 1.255, 23.733], [3.624, 6.501, 23.731], [9.79, 4.178, 14.909], [9.127, 4.384, 17.804], [3.748, 2.203, 19.804], [0.123, 10.314, 22.209], [3.623, 5.062, 22.205], [8.696, 3.137, 16.093], [5.528, 9.724, 18.385], [3.768, 0.552, 18.292], [1.943, 3.312, 19.596], [3.828, 1.946, 15.724], [0.044, 7.426, 19.668], [0.02, 7.592, 16.624], [5.373, 7.649, 23.307], [1.873, 2.4, 23.309], [0.122, 8.945, 23.684], [5.439, 3.306, 19.657], [6.916, 7.573, 20.015], [7.127, 2.195, 19.889], [8.872, 0.924, 21.918], [0.025, 5.992, 18.141], [5.371, 8.897, 21.722], [0.15, 0.741, 18.394], [7.414, 10.082, 20.122], [5.373, 6.174, 21.916], [6.073, 4.358, 18.047], [7.12, 8.946, 23.681], [2.086, 6.865, 18.209], [7.123, 3.696, 23.683], [3.759, 4.251, 17.011], [0.12, 3.696, 23.68], [0.122, 5.064, 22.206], [8.873, 7.649, 23.31], [8.874, 6.176, 21.919], [0.018, 9.984, 20.046], [8.908, 3.408, 19.584], [1.11, 1.887, 14.29], [9.198, 8.792, 16.164], [1.561, 4.832, 12.599], [2.42, 5.98, 13.992], [0.455, 3.612, 13.606], [3.998, 0.21, 14.613], [4.658, 7.772, 10.74], [0.156, 9.993, 15.545], [5.766, 5.736, 11.786], [3.545, 9.96, 19.976], [8.784, 9.708, 17.846], [6.914, 5.976, 18.664], [8.509, 6.861, 18.251], [2.533, 7.051, 15.451], [1.388, 4.275, 17.862], [3.588, 9.952, 16.555], [5.195, 6.833, 18.312], [2.54, 9.683, 14.334], [3.613, 5.763, 18.226], [5.191, 8.349, 19.705], [5.306, 3.295, 16.585], [5.457, 1.778, 17.922]]}, "structure_after_r2SCAN": {"cell_angstrom": [10.5, 10.5, 29.0], "elements": "O O O O O O Si O Si Si Si O O O O O Si Si Si O O O O O O Si Si Si O O O Si O O O O Si O O O O Si O O O O Si Si O O Si Si O O Si O O O O O Si Si Si Si O O O Si O O O Si O O Hf O O Hf Hf Hf O O O Hf O O O O Hf O O O Hf O O Hf O O O O Hf O Hf O O Hf O O O O O O Hf Hf Hf O Hf Hf O O O Hf Hf O Hf O O O Hf O Hf O O O O O O O O Hf Hf O O Hf O Ga O Ga Ga Nb O O O O O Ga O O O O O O Ga Nb Ga O", "tags": "0100011001001011101011011001110111101000011011110111000011000001101010102222111211211221221221212221112212222111221111111222111212112121212222111111111111111111111111", "positions_angstrom": [[2.609, 7.785, 8.302], [7.723, 4.194, 11.605], [5.663, 5.964, 8.519], [4.306, 8.141, 6.354], [8.296, 1.01, 6.19], [7.981, 8.448, 14.814], [8.062, 0.134, 11.187], [8.242, 5.737, 7.514], [5.286, 4.387, 8.453], [8.756, 3.026, 11.215], [10.488, 8.053, 6.468], [6.395, 3.799, 7.443], [2.998, 2.885, 11.201], [2.153, 3.563, 5.734], [5.608, 3.76, 9.889], [1.282, 9.774, 9.423], [2.295, 4.336, 11.108], [8.825, 5.439, 6.028], [1.329, 8.189, 9.152], [3.838, 4.085, 7.791], [4.786, 1.115, 10.278], [1.705, 9.303, 17.835], [0.274, 1.742, 6.024], [6.896, 10.026, 10.216], [5.738, 9.697, 14.189], [6.728, 1.001, 6.521], [0.624, 3.317, 6.268], [10.576, 0.871, 14.966], [7.31, 7.017, 9.956], [9.587, 10.384, 10.685], [6.477, 1.127, 8.149], [5.74, 0.241, 9.299], [9.04, 1.209, 14.742], [6.7, 7.882, 12.47], [5.374, 3.024, 12.244], [6.797, 8.0, 7.538], [0.298, 3.263, 9.322], [1.538, 8.068, 5.95], [9.853, 0.628, 8.218], [2.889, 5.972, 6.279], [6.051, 10.086, 6.097], [3.251, 7.004, 11.142], [0.888, 1.816, 9.788], [4.785, 4.361, 5.374], [3.973, 0.946, 12.758], [1.053, 4.41, 10.126], [4.303, 1.993, 11.559], [0.154, 0.394, 9.578], [9.567, 6.902, 5.73], [9.224, 3.293, 9.669], [7.112, 8.996, 13.562], [6.144, 7.128, 11.148], [9.976, 4.324, 5.698], [4.895, 9.647, 8.418], [7.15, 6.618, 8.331], [6.222, 2.207, 5.537], [3.212, 6.979, 12.747], [1.784, 7.559, 10.593], [7.487, 4.775, 5.265], [0.604, 3.731, 7.822], [3.409, 4.463, 6.257], [5.507, 8.925, 7.1], [6.265, 3.812, 5.823], [6.131, 4.168, 11.38], [3.337, 5.453, 10.614], [0.049, 7.833, 8.12], [7.805, 1.715, 11.203], [2.859, 7.511, 6.718], [10.02, 2.878, 12.156], [9.984, 9.557, 6.119], [7.946, 10.067, 12.688], [9.77, 0.587, 6.611], [8.978, 3.266, 21.499], [1.985, 8.517, 21.506], [7.228, 9.931, 21.984], [3.728, 0.871, 23.513], [3.728, 7.161, 19.939], [2.023, 8.525, 15.856], [1.914, 8.064, 19.445], [5.48, 2.018, 23.087], [0.35, 1.671, 16.409], [6.882, 2.968, 15.411], [3.733, 8.562, 23.464], [8.879, 8.124, 19.402], [2.103, 4.235, 14.804], [1.981, 5.795, 21.696], [7.231, 6.122, 23.508], [0.174, 4.422, 19.817], [7.23, 4.68, 21.983], [1.98, 3.267, 21.502], [2.156, 1.377, 17.93], [5.483, 3.264, 21.5], [3.729, 9.93, 21.988], [7.344, 4.432, 19.899], [8.98, 8.515, 21.502], [2.193, 2.808, 16.068], [0.231, 6.121, 23.511], [5.478, 0.543, 21.699], [7.23, 0.872, 23.509], [8.82, 1.469, 17.814], [7.228, 0.319, 18.317], [0.232, 1.85, 19.539], [8.979, 2.018, 23.084], [3.731, 3.313, 23.458], [3.721, 4.388, 19.674], [1.982, 7.266, 23.088], [1.98, 0.545, 21.698], [0.229, 0.873, 23.511], [3.732, 6.12, 23.509], [9.879, 4.004, 14.84], [9.211, 4.052, 17.633], [3.847, 1.849, 19.59], [0.23, 9.932, 21.987], [3.73, 4.68, 21.983], [8.756, 2.869, 15.905], [5.6, 9.384, 18.169], [3.857, 0.24, 18.138], [2.019, 2.97, 19.376], [3.946, 1.765, 15.488], [0.133, 7.075, 19.467], [0.174, 7.309, 16.397], [5.481, 7.267, 23.084], [1.98, 2.018, 23.086], [0.229, 8.563, 23.462], [5.532, 2.975, 19.421], [7.025, 7.187, 19.793], [7.203, 1.828, 19.69], [8.98, 0.542, 21.696], [0.131, 5.656, 17.932], [5.478, 8.515, 21.5], [0.248, 0.395, 18.171], [7.486, 9.703, 19.894], [5.481, 5.792, 21.694], [6.206, 4.009, 17.812], [7.227, 8.564, 23.459], [2.161, 6.47, 18.091], [7.23, 3.315, 23.461], [3.842, 3.904, 16.893], [0.227, 3.314, 23.458], [0.23, 4.682, 21.984], [8.981, 7.267, 23.088], [8.981, 5.794, 21.697], [0.14, 9.627, 19.826], [8.998, 3.04, 19.371], [1.226, 1.72, 14.163], [9.336, 8.496, 15.98], [1.63, 4.753, 12.549], [2.568, 5.804, 13.935], [0.539, 3.502, 13.513], [4.057, 0.041, 14.409], [4.665, 7.732, 10.705], [0.249, 9.772, 15.374], [5.743, 5.67, 11.747], [3.645, 9.601, 19.786], [8.926, 9.381, 17.662], [7.029, 5.623, 18.432], [8.618, 6.531, 18.012], [2.792, 6.846, 15.401], [1.455, 3.945, 17.671], [3.662, 9.794, 16.316], [5.305, 6.485, 18.1], [2.618, 9.465, 14.112], [3.716, 5.434, 18.041], [5.31, 8.002, 19.487], [5.375, 2.972, 16.346], [5.553, 1.444, 17.701]]}, "run_times": ["melt and quench of 2 cells with the learned potential PET-MAD, 64 runs (166 atoms): 2,062 to 4,913 s each on 4 vCPUs (AMD EPYC, Intel Xeon).", "r²SCAN relaxation, 128 runs (166 atoms): 105 to 1,262 s each on 16 vCPUs (AMD EPYC, Intel Xeon).", "HSE06 single point, 4 runs (166 atoms): 441 to 734 s each on 16 vCPUs (AMD EPYC)."]}